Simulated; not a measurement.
{"material": "amorphous SiO₂/largely crystalline HfO₂ with an oxide layer of Rb, at 10.9×10¹⁴ cations/cm²", "family": "thinner and thicker dipole layers between amorphous silica and largely crystalline hafnia", "design": {"dopant": "Rb", "codopant": null, "share": 50, "cations": 12}, "added_cations_1e14_per_cm2": {"Rb": 10.88}, "method": "Learned potentials made this structure. NEP89 quenched the two films, and PET-MAD relaxed them, and then, with every mass set to 25 u, melted the middle of the stack at 5000 K, held it at 3200 K for 4.5 ps, cooled it to 1400 K in 9 ps and then to 100 K, and relaxed it. r²SCAN at 500 eV (PAW, Γ point, dipole correction) then relaxed it for up to 12 steps, towards 0.12 eV/Å. Atoms tagged 0 stayed where the potentials put them, and those tagged 2 moved as one body. The undoped stacks' and crystalline oxides' values were calculated beforehand in the DFT code, with the same PAW files. A threshold shift is the vacuum step of a blank, which is the same stack with a layer of HfO₂, less this stack's. The blank's layer has as many cations as this one. What HSE06 adds to the blank is taken from a blank with eight. No cell was tested for whether bonds still join the silica to the hafnia.", "check_against_measurements": "At this dose the method failed its check. With La, Al and Y, mean shifts from the blank were 0.37 V off, where predicting no shift gives 0.29, though the three came out in the measured order. From the stack with no layer, which wasn't the check's zero, they were 0.20 V off. The measured values were interpolated or scaled from other doses, and the other elements and quantities are unchecked at this one. No measured shift was compared for Rb.", "limits": "There is no silicon channel, gate metal or fixed charge, and the layer was put at the interface by hand. The potentials have no explicit long-range electrostatics. PET-MAD's energies favour large dipoles more than r²SCAN's do, so it probably exaggerates differences between layers. The slab's free faces can set its gap. The melt's height is fixed by an assumed volume for each oxide, which the added thickness mostly repeats.", "note": "This is one small glass. Its step scatters from glass to glass by 0.6 to 1.2 V, depending on the layer, so only the mean of many is a prediction. A state's shares are as the DFT code divides it among the atoms, and another division would give other shares.", "zero_of_the_shifts": "The blank only adds HfO₂ to HfO₂, which should shift nothing, yet its vacuum step lies 0.41 ± 0.05 V from that of the stack with no layer, for an unknown cause. So the zero of these shifts is unsure by about that much, and those from the blank were mostly more negative than the measured ones.", "threshold_shift_of_all_cells_V": {"mean": -2.973, "standard_error": 0.124, "cells": 98, "mean_from_the_stack_with_no_layer": -2.576}, "r2SCAN": {"vacuum_step_hafnia_less_silica_eV": 3.09, "slab_gap_eV": 1.053, "highest_filled_state_shares": {"Si": 0.0, "O": 0.95, "Hf": 0.04, "Rb": 0.0}, "lowest_empty_state_shares": {"Si": 0.36, "O": 0.63, "Hf": 0.0, "Rb": 0.02}, "threshold_shift_V": -4.81, "largest_force_left_eV_per_angstrom": 0.87, "dopants": {"Rb": {"effective_coordination_number": 4.56, "oxygen_bond_angstrom": 2.837, "share_of_its_oxygens_on_Si": 0.48, "share_of_its_oxygens_on_Hf": 0.52}}, "Si_O_Si_bridges": 46, "oxygens_on_one_Si": 4, "O_O_bonds": 0}, "structure_from_the_learned_potentials": {"cell_angstrom": [10.5, 10.5, 31.0], "elements": "Si O O Si Si O O O O Si O O O Si O Si O Si O O O O Si O Si Si Si Si O O Si O O O Si Si Si Si O O O O Si O O O Si O O O O O O O O Si O O O O O O O O O Si O Si O Si O Si O O O Hf O O Hf O Hf Hf Hf O O Hf Hf O Hf O O O Hf O Hf O O O O O Hf Hf O O Hf O Hf O O O O O O Hf Hf O O Hf O O O O O Hf O Hf O O O Hf O Hf O O O Hf Hf O O Hf O O O O Rb Rb O Rb O O O O Rb Rb Rb Rb Rb Rb O Rb Rb Rb", "tags": "011110101110101011011100011100110011010010000101001111111101111000100001212211212121211222211211112122212211112111122122121122222212211212112121111111111111111111", "positions_angstrom": [[6.169, 8.598, 8.505], [0.772, 10.466, 11.542], [10.262, 3.164, 9.756], [9.853, 10.159, 10.871], [8.24, 7.514, 12.587], [3.147, 6.063, 6.746], [1.59, 4.832, 10.682], [7.966, 6.501, 6.002], [5.545, 7.81, 9.857], [7.464, 10.245, 13.02], [7.291, 8.627, 13.304], [3.481, 0.656, 8.165], [7.556, 6.151, 13.156], [1.668, 5.991, 7.436], [1.637, 0.827, 13.955], [1.436, 3.488, 6.136], [5.655, 6.935, 15.139], [1.779, 0.962, 12.407], [7.749, 8.847, 8.696], [3.11, 4.617, 12.805], [5.236, 1.133, 10.147], [3.257, 7.064, 10.964], [9.06, 3.06, 6.482], [9.16, 4.525, 7.127], [2.323, 1.757, 8.353], [1.304, 3.296, 10.418], [0.534, 6.669, 12.927], [1.891, 6.384, 10.475], [2.502, 4.258, 5.123], [5.231, 5.897, 5.346], [8.85, 7.915, 9.447], [0.485, 5.051, 13.24], [0.892, 1.212, 8.875], [1.892, 6.64, 8.915], [4.843, 6.851, 10.987], [2.037, 5.1, 13.961], [6.396, 6.218, 6.489], [6.002, 6.353, 13.74], [6.425, 4.864, 7.427], [9.197, 1.808, 7.516], [3.35, 0.607, 11.936], [5.918, 7.503, 7.345], [6.14, 3.351, 6.85], [2.119, 2.193, 6.801], [5.834, 2.175, 7.919], [2.61, 2.866, 9.492], [3.899, 4.96, 5.773], [5.271, 7.213, 12.499], [10.445, 3.09, 5.542], [4.702, 3.563, 6.101], [5.053, 5.181, 10.984], [1.903, 6.826, 13.832], [0.754, 7.08, 11.379], [1.352, 2.446, 11.793], [9.722, 7.525, 13.298], [4.856, 1.161, 11.699], [5.969, 0.233, 12.436], [9.062, 0.839, 10.032], [7.493, 2.953, 5.967], [5.552, 4.761, 13.584], [8.32, 7.309, 10.915], [10.051, 8.92, 9.832], [4.92, 2.723, 12.16], [9.209, 6.753, 8.333], [0.376, 6.528, 6.515], [5.028, 0.92, 8.584], [8.685, 9.928, 11.936], [9.854, 1.72, 8.998], [5.696, 10.062, 8.084], [9.309, 6.097, 6.885], [1.32, 4.409, 7.496], [4.62, 4.299, 12.349], [7.324, 10.237, 24.059], [7.306, 8.956, 20.224], [2.07, 2.502, 25.824], [5.574, 3.873, 24.349], [10.496, 3.495, 20.253], [0.389, 6.233, 20.336], [3.826, 6.457, 25.452], [2.073, 8.382, 22.079], [2.074, 3.872, 24.351], [6.081, 2.592, 18.748], [9.073, 9.123, 24.352], [7.322, 3.557, 20.127], [5.577, 5.311, 25.875], [7.371, 2.332, 21.772], [0.188, 7.658, 21.685], [7.322, 7.711, 23.868], [0.326, 6.458, 25.452], [0.321, 7.71, 23.867], [9.074, 7.753, 25.825], [8.801, 8.187, 17.325], [5.69, 10.221, 20.385], [5.576, 0.062, 25.875], [0.434, 2.164, 21.602], [4.304, 8.827, 20.002], [8.896, 3.72, 22.239], [7.267, 6.113, 20.231], [2.071, 7.752, 25.827], [5.599, 6.439, 22.073], [2.073, 9.122, 24.353], [7.326, 6.458, 25.451], [3.819, 7.71, 23.868], [1.194, 7.592, 17.352], [0.324, 1.209, 25.45], [0.324, 10.236, 24.061], [3.717, 2.367, 21.775], [9.036, 6.431, 22.022], [7.439, 1.032, 19.97], [9.356, 5.38, 18.456], [0.32, 2.46, 23.865], [5.603, 8.965, 22.229], [4.354, 3.18, 20.078], [9.142, 4.997, 20.506], [9.008, 10.271, 20.58], [9.074, 0.061, 25.875], [3.817, 2.46, 23.866], [7.294, 7.507, 21.753], [0.326, 4.987, 24.062], [2.075, 0.06, 25.876], [2.09, 3.568, 22.249], [5.571, 2.503, 25.821], [10.232, 8.689, 19.951], [3.979, 7.668, 21.605], [2.077, 5.31, 25.877], [3.824, 1.209, 25.45], [9.071, 2.503, 25.821], [3.824, 4.986, 24.062], [5.572, 7.753, 25.823], [9.074, 3.874, 24.349], [9.062, 1.145, 22.07], [7.325, 1.21, 25.448], [3.823, 10.236, 24.062], [5.495, 1.171, 21.756], [3.845, 6.128, 20.316], [5.573, 9.124, 24.351], [5.499, 4.984, 20.529], [7.319, 2.462, 23.865], [5.641, 3.721, 22.239], [10.126, 7.277, 18.401], [9.075, 5.312, 25.875], [9.082, 8.97, 22.231], [7.325, 4.989, 24.059], [6.969, 2.468, 17.049], [0.021, 9.221, 15.477], [3.716, 8.981, 14.014], [2.261, 4.452, 15.348], [4.343, 2.643, 15.665], [10.476, 0.893, 19.943], [5.11, 0.762, 18.716], [7.931, 0.658, 14.183], [2.231, 1.162, 21.36], [7.162, 10.308, 16.73], [9.593, 2.743, 13.989], [7.722, 4.5, 10.069], [2.105, 4.506, 19.158], [7.55, 5.084, 16.513], [3.493, 6.403, 16.998], [5.539, 4.572, 18.382], [6.283, 7.494, 18.152], [2.14, 10.066, 19.069], [9.646, 2.54, 17.985]]}, "structure_after_r2SCAN": {"cell_angstrom": [10.5, 10.5, 31.0], "elements": "Si O O Si Si O O O O Si O O O Si O Si O Si O O O O Si O Si Si Si Si O O Si O O O Si Si Si Si O O O O Si O O O Si O O O O O O O O Si O O O O O O O O O Si O Si O Si O Si O O O Hf O O Hf O Hf Hf Hf O O Hf Hf O Hf O O O Hf O Hf O O O O O Hf Hf O O Hf O Hf O O O O O O Hf Hf O O Hf O O O O O Hf O Hf O O O Hf O Hf O O O Hf Hf O O Hf O O O O Rb Rb O Rb O O O O Rb Rb Rb Rb Rb Rb O Rb Rb Rb", "tags": "011110101110101011011100011100110011010010000101001111111101111000100001212211212121211222211211112122212211112111122122121122222212211212112121111111111111111111", "positions_angstrom": [[6.169, 8.598, 8.505], [0.795, 10.463, 11.55], [10.274, 3.171, 9.747], [9.902, 10.131, 10.846], [8.271, 7.761, 12.587], [3.147, 6.063, 6.746], [1.659, 4.846, 10.696], [7.966, 6.501, 6.002], [5.517, 7.858, 9.839], [7.556, 10.426, 13.001], [7.343, 8.841, 13.453], [3.481, 0.656, 8.165], [7.62, 6.381, 13.2], [1.668, 5.991, 7.436], [1.69, 0.913, 13.934], [1.436, 3.488, 6.136], [5.652, 6.922, 15.15], [1.817, 0.993, 12.389], [7.749, 8.847, 8.696], [3.15, 4.727, 12.952], [5.255, 1.133, 10.142], [3.251, 7.137, 10.969], [9.06, 3.06, 6.482], [9.16, 4.525, 7.127], [2.323, 1.757, 8.353], [1.317, 3.324, 10.4], [0.527, 6.749, 12.913], [1.91, 6.412, 10.484], [2.502, 4.258, 5.123], [5.231, 5.897, 5.346], [8.846, 7.906, 9.453], [0.452, 5.137, 13.258], [0.892, 1.212, 8.875], [1.892, 6.64, 8.915], [4.843, 6.91, 10.998], [2.0, 5.221, 14.038], [6.396, 6.218, 6.489], [6.052, 6.456, 13.727], [6.425, 4.864, 7.427], [9.197, 1.808, 7.516], [3.378, 0.642, 11.906], [5.918, 7.503, 7.345], [6.14, 3.351, 6.85], [2.119, 2.193, 6.801], [5.834, 2.175, 7.919], [2.608, 2.897, 9.446], [3.899, 4.96, 5.773], [5.344, 7.302, 12.474], [10.445, 3.09, 5.542], [4.702, 3.563, 6.101], [4.985, 5.248, 10.98], [1.882, 6.932, 13.827], [0.731, 7.08, 11.348], [1.39, 2.461, 11.751], [9.77, 7.678, 13.286], [4.866, 1.236, 11.7], [6.069, 0.42, 12.437], [9.092, 0.845, 10.064], [7.493, 2.953, 5.967], [5.681, 4.837, 13.489], [8.312, 7.385, 10.931], [10.074, 8.925, 9.774], [4.886, 2.816, 12.102], [9.209, 6.753, 8.333], [0.376, 6.528, 6.515], [5.028, 0.92, 8.584], [8.69, 9.796, 11.875], [9.854, 1.72, 8.998], [5.696, 10.062, 8.084], [9.309, 6.097, 6.885], [1.32, 4.409, 7.496], [4.611, 4.39, 12.36], [8.564, 11.528, 24.169], [8.543, 10.204, 20.347], [3.31, 3.793, 25.935], [6.814, 5.164, 24.459], [11.699, 4.756, 20.384], [1.605, 7.517, 20.367], [5.066, 7.748, 25.562], [3.317, 9.609, 22.114], [3.314, 5.163, 24.462], [7.404, 3.806, 18.84], [10.313, 10.414, 24.462], [8.55, 4.814, 20.233], [6.817, 6.602, 25.986], [8.616, 3.592, 21.918], [1.422, 8.927, 21.776], [8.562, 9.002, 23.978], [1.566, 7.749, 25.562], [1.561, 9.001, 23.978], [10.314, 9.044, 25.935], [9.828, 9.409, 17.505], [6.931, 11.466, 20.52], [6.816, 1.353, 25.985], [1.671, 3.432, 21.748], [5.57, 10.038, 20.066], [10.102, 5.001, 22.34], [8.498, 7.353, 20.383], [3.311, 9.043, 25.937], [6.836, 7.679, 22.196], [3.313, 10.413, 24.463], [8.566, 7.749, 25.561], [5.059, 9.001, 23.979], [2.183, 8.717, 17.166], [1.564, 2.5, 25.56], [1.564, 11.527, 24.172], [4.965, 3.618, 21.912], [10.294, 7.695, 22.128], [8.654, 2.283, 20.099], [10.486, 6.658, 18.536], [1.56, 3.751, 23.976], [6.826, 10.219, 22.314], [5.638, 4.407, 20.197], [10.362, 6.258, 20.635], [10.25, 11.547, 20.685], [10.314, 1.352, 25.985], [5.057, 3.751, 23.976], [8.539, 8.769, 21.902], [1.566, 6.278, 24.172], [3.315, 1.352, 25.986], [3.336, 4.847, 22.319], [6.811, 3.794, 25.931], [11.459, 9.952, 20.0], [5.227, 8.913, 21.731], [3.317, 6.601, 25.987], [5.064, 2.5, 25.56], [10.311, 3.794, 25.931], [5.064, 6.277, 24.172], [6.812, 9.044, 25.934], [10.314, 5.165, 24.46], [10.304, 2.411, 22.185], [8.565, 2.5, 25.558], [5.063, 11.527, 24.172], [6.727, 2.413, 21.885], [5.116, 7.36, 20.408], [6.813, 10.415, 24.461], [6.762, 6.204, 20.689], [8.56, 3.753, 23.975], [6.887, 4.978, 22.351], [11.267, 8.528, 18.479], [10.315, 6.603, 25.985], [10.34, 10.239, 22.314], [8.565, 6.28, 24.17], [8.378, 3.554, 17.14], [0.189, 9.512, 15.142], [3.497, 9.089, 14.767], [2.064, 4.577, 15.447], [5.084, 4.455, 16.415], [11.72, 2.166, 20.058], [6.36, 2.021, 18.803], [8.222, 1.014, 13.93], [3.473, 2.424, 21.485], [7.922, 11.454, 16.852], [10.351, 2.705, 15.084], [8.165, 3.671, 12.174], [3.342, 5.654, 19.462], [8.751, 6.202, 16.494], [4.688, 7.917, 17.78], [6.763, 5.718, 18.374], [7.582, 8.62, 18.395], [3.372, 11.364, 19.284], [11.1, 3.899, 18.06]]}, "run_times": ["melt and quench of 2 cells with the learned potential PET-MAD, 64 runs (162 atoms): 3,650 to 7,437 s each on 4 vCPUs (AMD EPYC).", "r²SCAN relaxation, 106 runs (162 atoms): 187 to 972 s each on 16 vCPUs (AMD EPYC, Intel Xeon).", "HSE06 single point, 4 runs (162 atoms): 448 to 1,031 s each on 16 vCPUs (AMD EPYC, Intel Xeon).", "r²SCAN relaxation (162 atoms): 435 s on 16 vCPUs (AMD EPYC)."]}